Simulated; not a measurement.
{"series": "Core levels after adsorption of Zr(NMe2)4 on fluorinated crystalline oxides", "what_changes": "the oxide", "about": "These values are gathered from the members' own records, and the series may have further members that aren't given here. A pair of members is compared in the methods that have both. The methods disagree on it if two put it in opposite orders, each by more than any stated margin, and it's otherwise too close to tell if one is within that margin. Signs are counted likewise. A percentage is null where the mean size is within the margin. Agreement between methods doesn't show that they're right.", "quantities": [{"quantity": "Zr 3d5/2 binding energy from the clean face's vacuum level, in eV", "methods_and_checks": ["Plane-wave PAW DFT in VASP 6.6.1, as the difference of total energies with and without a core hole, corrected on a surface for the hole's periodic images. Each functional takes the same structure, which r²SCAN+rVV10 in our DFT code relaxed, mostly from a learned potential's proposal. Each element's binding energies are tied to one measured line, so the functionals' agreement on their size shows little, and it's their changes between members that test them. The runs have a frozen core, and on our test molecules r²SCAN's 2p shifts of Al, Si, P and S were on average 6 to 7% larger than all-electron PySCF's, by up to 0.6 eV, and some metals' were off by as large a share or more. A small shift whose initial- and final-state parts nearly cancel can be off by a larger one. A member with unlike atoms of an element gives the sort that its note names. Unless the quantity names an element, that atom can be of another element from one member to the next, as the one that binds comes first. Outside metals each face has its own zero, its vacuum level, so a change of binding energy between faces includes that of their potentials, and spectra wouldn't show it as it stands. Members can differ in their site and coverage, and their own records have the known errors."], "members": [{"member": "α-cristobalite SiO₂(101) with 4.9 F per nm²", "note": "3d5/2 of Zr in Zr(NMe2)4, bonded to 4 N, and to F of the surface; its sort is unchecked against measurements", "r²SCAN": 186.42, "HSE06": 186.44, "PBEsol": 186.08}, {"member": "fluorinated monoclinic HfO₂(-111), with 18.3 F per nm²", "note": "3d5/2 of Zr in Zr(NMe2)4, bonded to 4 N, and to 2 F of the surface; its sort is unchecked against measurements", "r²SCAN": 187.8, "HSE06": 187.88, "PBEsol": 187.4}], "agreement": {"margin": 0.1, "all methods": {"on_each_member's_sign": {"agree": 2, "disagree": 0}, "on_each_pair's_order": {"agree": 1, "disagree": 0}}, "HSE06 against r²SCAN": {"on_each_member's_sign": {"agree": 2, "disagree": 0}, "on_each_pair's_order": {"agree": 1, "disagree": 0}, "mean_difference": 0.05, "mean_absolute_difference_as_percent_of_the_mean_size": 0.0, "mean_absolute_difference_in_changes_between_members_as_percent_of_their_mean_size": 4.3}, "PBEsol against r²SCAN": {"on_each_member's_sign": {"agree": 2, "disagree": 0}, "on_each_pair's_order": {"agree": 1, "disagree": 0}, "mean_difference": -0.37, "mean_absolute_difference_as_percent_of_the_mean_size": 0.2, "mean_absolute_difference_in_changes_between_members_as_percent_of_their_mean_size": 4.3}}}, {"quantity": "shift from free Zr(NMe2)4's Zr bonded to 4 N, in eV", "methods_and_checks": ["Plane-wave PAW DFT in VASP 6.6.1, as the difference of total energies with and without a core hole, corrected on a surface for the hole's periodic images. Each functional takes the same structure, which r²SCAN+rVV10 in our DFT code relaxed, mostly from a learned potential's proposal. Each element's binding energies are tied to one measured line, so the functionals' agreement on their size shows little, and it's their changes between members that test them. The runs have a frozen core, and on our test molecules r²SCAN's 2p shifts of Al, Si, P and S were on average 6 to 7% larger than all-electron PySCF's, by up to 0.6 eV, and some metals' were off by as large a share or more. A small shift whose initial- and final-state parts nearly cancel can be off by a larger one. A member with unlike atoms of an element gives the sort that its note names. Unless the quantity names an element, that atom can be of another element from one member to the next, as the one that binds comes first. Outside metals each face has its own zero, its vacuum level, so a change of binding energy between faces includes that of their potentials, and spectra wouldn't show it as it stands. Members can differ in their site and coverage, and their own records have the known errors."], "members": [{"member": "α-cristobalite SiO₂(101) with 4.9 F per nm²", "note": "3d5/2 of Zr in Zr(NMe2)4, bonded to 4 N, and to F of the surface; counted from free Zr(NMe2)4's Zr bonded to 4 N; its sort is unchecked against measurements", "r²SCAN": 1.2, "HSE06": 1.22, "PBEsol": 1.15}, {"member": "fluorinated monoclinic HfO₂(-111), with 18.3 F per nm²", "note": "3d5/2 of Zr in Zr(NMe2)4, bonded to 4 N, and to 2 F of the surface; counted from free Zr(NMe2)4's Zr bonded to 4 N; its sort is unchecked against measurements", "r²SCAN": 2.58, "HSE06": 2.66, "PBEsol": 2.47}], "agreement": {"margin": 0.1, "all methods": {"on_each_member's_sign": {"agree": 2, "disagree": 0}, "on_each_pair's_order": {"agree": 1, "disagree": 0}}, "HSE06 against r²SCAN": {"on_each_member's_sign": {"agree": 2, "disagree": 0}, "on_each_pair's_order": {"agree": 1, "disagree": 0}, "mean_difference": 0.05, "mean_absolute_difference_as_percent_of_the_mean_size": 2.6, "mean_absolute_difference_in_changes_between_members_as_percent_of_their_mean_size": 4.3}, "PBEsol against r²SCAN": {"on_each_member's_sign": {"agree": 2, "disagree": 0}, "on_each_pair's_order": {"agree": 1, "disagree": 0}, "mean_difference": -0.08, "mean_absolute_difference_as_percent_of_the_mean_size": 4.2, "mean_absolute_difference_in_changes_between_members_as_percent_of_their_mean_size": 4.3}}}, {"quantity": "N 1s binding energy from the clean face's vacuum level, in eV", "methods_and_checks": ["Plane-wave PAW DFT in VASP 6.6.1, as the difference of total energies with and without a core hole, corrected on a surface for the hole's periodic images. Each functional takes the same structure, which r²SCAN+rVV10 in our DFT code relaxed, mostly from a learned potential's proposal. Each element's binding energies are tied to one measured line, so the functionals' agreement on their size shows little, and it's their changes between members that test them. The runs have a frozen core, and on our test molecules r²SCAN's 2p shifts of Al, Si, P and S were on average 6 to 7% larger than all-electron PySCF's, by up to 0.6 eV, and some metals' were off by as large a share or more. A small shift whose initial- and final-state parts nearly cancel can be off by a larger one. A member with unlike atoms of an element gives the sort that its note names. Unless the quantity names an element, that atom can be of another element from one member to the next, as the one that binds comes first. Outside metals each face has its own zero, its vacuum level, so a change of binding energy between faces includes that of their potentials, and spectra wouldn't show it as it stands. Members can differ in their site and coverage, and their own records have the known errors."], "members": [{"member": "α-cristobalite SiO₂(101) with 4.9 F per nm²", "note": "1s of N in Zr(NMe2)4, bonded to 2 C and Zr, and to Si of the surface; its sort is unchecked against measurements", "r²SCAN": 405.24, "HSE06": 405.38, "PBEsol": 405.32}, {"member": "fluorinated monoclinic HfO₂(-111), with 18.3 F per nm²", "note": "1s of N in Zr(NMe2)4, bonded to 2 C and Zr, and to Hf of the surface; its sort is unchecked against measurements", "r²SCAN": 404.87, "HSE06": 405.05, "PBEsol": 404.96}], "agreement": {"margin": 0.1, "all methods": {"on_each_member's_sign": {"agree": 2, "disagree": 0}, "on_each_pair's_order": {"agree": 1, "disagree": 0}}, "HSE06 against r²SCAN": {"on_each_member's_sign": {"agree": 2, "disagree": 0}, "on_each_pair's_order": {"agree": 1, "disagree": 0}, "mean_difference": 0.16, "mean_absolute_difference_as_percent_of_the_mean_size": 0.0, "mean_absolute_difference_in_changes_between_members_as_percent_of_their_mean_size": 10.8}, "PBEsol against r²SCAN": {"on_each_member's_sign": {"agree": 2, "disagree": 0}, "on_each_pair's_order": {"agree": 1, "disagree": 0}, "mean_difference": 0.085, "mean_absolute_difference_as_percent_of_the_mean_size": 0.0, "mean_absolute_difference_in_changes_between_members_as_percent_of_their_mean_size": 2.7}}}, {"quantity": "shift from free Zr(NMe2)4's N bonded to 2 C and Zr, in eV", "methods_and_checks": ["Plane-wave PAW DFT in VASP 6.6.1, as the difference of total energies with and without a core hole, corrected on a surface for the hole's periodic images. Each functional takes the same structure, which r²SCAN+rVV10 in our DFT code relaxed, mostly from a learned potential's proposal. Each element's binding energies are tied to one measured line, so the functionals' agreement on their size shows little, and it's their changes between members that test them. The runs have a frozen core, and on our test molecules r²SCAN's 2p shifts of Al, Si, P and S were on average 6 to 7% larger than all-electron PySCF's, by up to 0.6 eV, and some metals' were off by as large a share or more. A small shift whose initial- and final-state parts nearly cancel can be off by a larger one. A member with unlike atoms of an element gives the sort that its note names. Unless the quantity names an element, that atom can be of another element from one member to the next, as the one that binds comes first. Outside metals each face has its own zero, its vacuum level, so a change of binding energy between faces includes that of their potentials, and spectra wouldn't show it as it stands. Members can differ in their site and coverage, and their own records have the known errors."], "members": [{"member": "α-cristobalite SiO₂(101) with 4.9 F per nm²", "note": "1s of N in Zr(NMe2)4, bonded to 2 C and Zr, and to Si of the surface; counted from free Zr(NMe2)4's N bonded to 2 C and Zr; its sort is unchecked against measurements", "r²SCAN": 2.4, "HSE06": 2.5, "PBEsol": 2.31}, {"member": "fluorinated monoclinic HfO₂(-111), with 18.3 F per nm²", "note": "1s of N in Zr(NMe2)4, bonded to 2 C and Zr, and to Hf of the surface; counted from free Zr(NMe2)4's N bonded to 2 C and Zr; its sort is unchecked against measurements", "r²SCAN": 2.02, "HSE06": 2.17, "PBEsol": 1.94}], "agreement": {"margin": 0.1, "all methods": {"on_each_member's_sign": {"agree": 2, "disagree": 0}, "on_each_pair's_order": {"agree": 1, "disagree": 0}}, "HSE06 against r²SCAN": {"on_each_member's_sign": {"agree": 2, "disagree": 0}, "on_each_pair's_order": {"agree": 1, "disagree": 0}, "mean_difference": 0.125, "mean_absolute_difference_as_percent_of_the_mean_size": 5.7, "mean_absolute_difference_in_changes_between_members_as_percent_of_their_mean_size": 13.2}, "PBEsol against r²SCAN": {"on_each_member's_sign": {"agree": 2, "disagree": 0}, "on_each_pair's_order": {"agree": 1, "disagree": 0}, "mean_difference": -0.085, "mean_absolute_difference_as_percent_of_the_mean_size": 3.8, "mean_absolute_difference_in_changes_between_members_as_percent_of_their_mean_size": 2.6}}}, {"quantity": "C 1s binding energy from the clean face's vacuum level, in eV", "methods_and_checks": ["Plane-wave PAW DFT in VASP 6.6.1, as the difference of total energies with and without a core hole, corrected on a surface for the hole's periodic images. Each functional takes the same structure, which r²SCAN+rVV10 in our DFT code relaxed, mostly from a learned potential's proposal. Each element's binding energies are tied to one measured line, so the functionals' agreement on their size shows little, and it's their changes between members that test them. The runs have a frozen core, and on our test molecules r²SCAN's 2p shifts of Al, Si, P and S were on average 6 to 7% larger than all-electron PySCF's, by up to 0.6 eV, and some metals' were off by as large a share or more. A small shift whose initial- and final-state parts nearly cancel can be off by a larger one. A member with unlike atoms of an element gives the sort that its note names. Unless the quantity names an element, that atom can be of another element from one member to the next, as the one that binds comes first. Outside metals each face has its own zero, its vacuum level, so a change of binding energy between faces includes that of their potentials, and spectra wouldn't show it as it stands. Members can differ in their site and coverage, and their own records have the known errors."], "members": [{"member": "α-cristobalite SiO₂(101) with 4.9 F per nm²", "note": "1s of C in Zr(NMe2)4, bonded to 3 H and N; its sort is unchecked against measurements", "r²SCAN": 291.41, "HSE06": 291.43, "PBEsol": 291.36}, {"member": "fluorinated monoclinic HfO₂(-111), with 18.3 F per nm²", "note": "1s of C in Zr(NMe2)4, bonded to 3 H and N; its sort is unchecked against measurements", "r²SCAN": 292.26, "HSE06": 292.32, "PBEsol": 292.18}], "agreement": {"margin": 0.1, "all methods": {"on_each_member's_sign": {"agree": 2, "disagree": 0}, "on_each_pair's_order": {"agree": 1, "disagree": 0}}, "HSE06 against r²SCAN": {"on_each_member's_sign": {"agree": 2, "disagree": 0}, "on_each_pair's_order": {"agree": 1, "disagree": 0}, "mean_difference": 0.04, "mean_absolute_difference_as_percent_of_the_mean_size": 0.0, "mean_absolute_difference_in_changes_between_members_as_percent_of_their_mean_size": 4.7}, "PBEsol against r²SCAN": {"on_each_member's_sign": {"agree": 2, "disagree": 0}, "on_each_pair's_order": {"agree": 1, "disagree": 0}, "mean_difference": -0.065, "mean_absolute_difference_as_percent_of_the_mean_size": 0.0, "mean_absolute_difference_in_changes_between_members_as_percent_of_their_mean_size": 3.5}}}, {"quantity": "shift from free Zr(NMe2)4's C bonded to 3 H and N, in eV", "methods_and_checks": ["Plane-wave PAW DFT in VASP 6.6.1, as the difference of total energies with and without a core hole, corrected on a surface for the hole's periodic images. Each functional takes the same structure, which r²SCAN+rVV10 in our DFT code relaxed, mostly from a learned potential's proposal. Each element's binding energies are tied to one measured line, so the functionals' agreement on their size shows little, and it's their changes between members that test them. The runs have a frozen core, and on our test molecules r²SCAN's 2p shifts of Al, Si, P and S were on average 6 to 7% larger than all-electron PySCF's, by up to 0.6 eV, and some metals' were off by as large a share or more. A small shift whose initial- and final-state parts nearly cancel can be off by a larger one. A member with unlike atoms of an element gives the sort that its note names. Unless the quantity names an element, that atom can be of another element from one member to the next, as the one that binds comes first. Outside metals each face has its own zero, its vacuum level, so a change of binding energy between faces includes that of their potentials, and spectra wouldn't show it as it stands. Members can differ in their site and coverage, and their own records have the known errors."], "members": [{"member": "α-cristobalite SiO₂(101) with 4.9 F per nm²", "note": "1s of C in Zr(NMe2)4, bonded to 3 H and N; counted from free Zr(NMe2)4's C bonded to 3 H and N (the mean of 8 such atoms, at 290.89 eV in r²SCAN, which lie from 290.81 to 290.98); its sort is unchecked against measurements", "r²SCAN": 0.52, "HSE06": 0.51, "PBEsol": 0.49}, {"member": "fluorinated monoclinic HfO₂(-111), with 18.3 F per nm²", "note": "1s of C in Zr(NMe2)4, bonded to 3 H and N; counted from free Zr(NMe2)4's C bonded to 3 H and N (the mean of 8 such atoms, at 290.89 eV in r²SCAN, which lie from 290.81 to 290.98); its sort is unchecked against measurements", "r²SCAN": 1.37, "HSE06": 1.4, "PBEsol": 1.32}], "agreement": {"margin": 0.1, "all methods": {"on_each_member's_sign": {"agree": 2, "disagree": 0}, "on_each_pair's_order": {"agree": 1, "disagree": 0}}, "HSE06 against r²SCAN": {"on_each_member's_sign": {"agree": 2, "disagree": 0}, "on_each_pair's_order": {"agree": 1, "disagree": 0}, "mean_difference": 0.01, "mean_absolute_difference_as_percent_of_the_mean_size": 2.1, "mean_absolute_difference_in_changes_between_members_as_percent_of_their_mean_size": 4.7}, "PBEsol against r²SCAN": {"on_each_member's_sign": {"agree": 2, "disagree": 0}, "on_each_pair's_order": {"agree": 1, "disagree": 0}, "mean_difference": -0.04, "mean_absolute_difference_as_percent_of_the_mean_size": 4.2, "mean_absolute_difference_in_changes_between_members_as_percent_of_their_mean_size": 2.4}}}, {"quantity": "shift from the substrate's own line, of a surface atom that the species has changed, in eV", "methods_and_checks": ["Plane-wave PAW DFT in VASP 6.6.1, as the difference of total energies with and without a core hole, corrected on a surface for the hole's periodic images. Each functional takes the same structure, which r²SCAN+rVV10 in our DFT code relaxed, mostly from a learned potential's proposal. Each element's binding energies are tied to one measured line, so the functionals' agreement on their size shows little, and it's their changes between members that test them. The runs have a frozen core, and on our test molecules r²SCAN's 2p shifts of Al, Si, P and S were on average 6 to 7% larger than all-electron PySCF's, by up to 0.6 eV, and some metals' were off by as large a share or more. A small shift whose initial- and final-state parts nearly cancel can be off by a larger one. A member with unlike atoms of an element gives the sort that its note names. Unless the quantity names an element, that atom can be of another element from one member to the next, as the one that binds comes first. Outside metals each face has its own zero, its vacuum level, so a change of binding energy between faces includes that of their potentials, and spectra wouldn't show it as it stands. Members can differ in their site and coverage, and their own records have the known errors."], "members": [{"member": "α-cristobalite SiO₂(101) with 4.9 F per nm²", "note": "2p3/2 of surface Si bonded to 3 O and F, and to N of the species; its sort is unchecked against measurements", "r²SCAN": -0.43, "HSE06": -0.4, "PBEsol": -0.46}, {"member": "fluorinated monoclinic HfO₂(-111), with 18.3 F per nm²", "note": "4f7/2 of surface Hf bonded to 5 F and 2 O, and to N of the species; its sort is unchecked against measurements", "r²SCAN": 1.3, "HSE06": 1.36, "PBEsol": 1.25}], "agreement": {"margin": 0.1, "all methods": {"on_each_member's_sign": {"agree": 2, "disagree": 0}, "on_each_pair's_order": {"agree": 1, "disagree": 0}}, "HSE06 against r²SCAN": {"on_each_member's_sign": {"agree": 2, "disagree": 0}, "on_each_pair's_order": {"agree": 1, "disagree": 0}, "mean_difference": 0.045, "mean_absolute_difference_as_percent_of_the_mean_size": 5.2, "mean_absolute_difference_in_changes_between_members_as_percent_of_their_mean_size": 1.7}, "PBEsol against r²SCAN": {"on_each_member's_sign": {"agree": 2, "disagree": 0}, "on_each_pair's_order": {"agree": 1, "disagree": 0}, "mean_difference": -0.04, "mean_absolute_difference_as_percent_of_the_mean_size": 4.6, "mean_absolute_difference_in_changes_between_members_as_percent_of_their_mean_size": 1.2}}}]}